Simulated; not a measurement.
{"what": "Decomposition of MoOBr in the gas", "formula": "MoOBr", "about": "The first step by which one uncharged molecule falls into two, in the gas, which competes with atomic layer deposition. Routes of several steps, chains of radicals, reactions between molecules and those on surfaces weren't searched, and any of them can be far faster. The molecule is a precursor, a co-reactant or a possible by-product of a cycle that deposits a conductor, and may never have been made. Formulas show which atoms are joined, and no multiple bonds.", "method": {"program": "The DFT code, in Gaussian basis sets, with all electrons and scalar relativity (X2C), but for the values that are marked as in plane waves.", "search": "The learned potential OrbMol-v2 searched each species' shapes, conformers and spins. It also ranked the breaking of every bond outside a ring, and the usual eliminations, in which an atom or group moves through a ring of up to six to another that then leaves. It sought the saddles of up to six with low products. DFT followed the loss of each ligand from a metal, and what the potential found likeliest of the rest. Retro-ene steps, those that break two bonds of a ring, and most within one alkyl group weren't searched.", "structures": "The lowest few forms of each low spin, and the saddles, were relaxed in PBE0-D3(BJ), which also gave the harmonic vibrations. That used x2c-TZVPPall on C and H, and the energies' basis on other atoms.", "energies": "Single points on those structures, each with a search for lower electronic states, in x2c-TZVPPall (quadruple zeta from K on) with added diffuse functions, and with no counterpoise correction. Open shells are unrestricted, and so is a singlet where that lowers it. Each species has the spin that is lowest in ωB97M-V, which is the main method, and a saddle has the molecule's. ωB97M(2) is a double hybrid, which can fail badly for a partly filled d shell.", "CCSD(T)": "On restricted Hartree–Fock orbitals, in x2c-TZVPPall, plus MP2's change on going to x2c-QZVPPall with added diffuse functions. Hf to Hg instead have cc-pwCVTZ-PP and cc-pwCVQZ-PP, with core potentials. The valence is correlated, with any shells just under it. It isn't extrapolated to a complete basis.", "plane_waves": "Four functionals that are used on metals' surfaces are shown for comparison, and enter no rate. They are PAW single points on the same structures and spins, with 10 Å or more between periodic images, and cutoffs centred on 510 or 570 eV. RPBE has no dispersion, and optB88-vdW is close kin to rev-vdW-DF2, so their agreement shows little.", "thermal_terms": "An ideal gas of rigid rotors with unscaled harmonic vibrations, in one conformer. The entropy of modes under about 100 cm⁻¹ is damped by Grimme's formula. All the methods share these terms, and the spin–orbit shift.", "charges_and_bond_orders": "Intrinsic charges come from the DFT code's own form of intrinsic atomic orbitals, and bond orders are Wiberg–Mayer indices in similar orbitals.", "rates": "A channel with a saddle has transition-state theory's rate, with no tunnelling. One without is a rough ceiling, as no path was calculated: the equilibrium constant, times the rate at which its products would rejoin at every collision of hard spheres 5 Å across. That ceiling and kT/h cap every channel. A barrier to rejoining, a change of spin or the need to line up can make the real rate lower by powers of ten. Each is then slowed to 100 Pa of N2 by Lindemann and Hinshelwood's formula, with strong collisions and harmonic states. They're forward rates alone, and an error of 10 kJ/mol changes one 8-fold at 300 °C. The shared entropies' error can be tenfold too, and isn't in the spread."}, "check_against_measurements": "On 30 measured transition metals' bond enthalpies (nearly all to F, Cl or methyl, and none of them to Zr or Hf), ωB97M-V is off by a mean of 18 kJ/mol (4.8%), and passes the marks that were set beforehand. Those had too few cases like this molecule's fastest channel to check it. Against 5 measured rates of silanes' and aluminium alkyls' eliminations at high pressure, the rates were off by a mean factor of 18.1 in ωB97M-V, 19.8 in PBE0-D3(BJ) and 86.0 in r²SCAN-D4. As free-energy barriers, in ωB97M-V, 8 differences between them of over 0.2 eV (0.68 on average) were 29% off, and 100% had the right sign. So ωB97M-V missed our pass mark (tenfold, with differences under 50% off and 85% right in sign). No transition metal's rate was checked, nor the slowing at low pressure.", "searched": {"starts_of_the_molecule": 18, "channels_ranked_by_the_learned_potential": 2, "saddles_sought": 0, "saddles_that_it_found": 0}, "channels": [{"reaction": "MoOBr → MoO + Br", "how": "a ligand leaves the metal", "products_less_the_molecule": {"enthalpy_at_298_K_kJ_per_mol": {"ωB97M-V": 395.4, "PBE0-D3(BJ)": 397.9, "r²SCAN-D4": 403.2, "ωB97M(2)": 410.9, "CCSD(T)": 405.6}, "agreement": "They agree on its sign, and span 16 kJ/mol, or 4% of ωB97M-V's.", "the_same_in_plane_waves": {"rev-vdW-DF2": 408.7, "r²SCAN+rVV10": 405.7, "optB88-vdW": 404.6, "RPBE": 382.3}, "spin–orbit_shift_within_those_kJ_per_mol (self-consistent two-component PBE0's)": -16.4, "PBE0-D3(BJ)_entropy_at_298_K_and_1_bar_J_per_mol_K": 105}, "ceiling_on_the_forward_rate_at_300_°C": {"log10_per_s_in_100_Pa_of_N2": {"ωB97M-V": -26.0, "PBE0-D3(BJ)": -26.2, "r²SCAN-D4": -26.7, "ωB97M(2)": -27.4, "CCSD(T)": -26.9}, "in_ωB97M-V": {"at_high_pressure": {"log10_per_s": -20.8, "Arrhenius_energy_kJ_per_mol": 395, "log10_of_the_prefactor_per_s": 15.2}, "log10_of_the_share_of_10_Pa_of_this_reactant_that_this_step_alone_would_split_at_equilibrium": -13.2}}}, {"reaction": "MoOBr → MoBr + O", "how": "a ligand leaves the metal", "products_less_the_molecule": {"enthalpy_at_298_K_kJ_per_mol": {"ωB97M-V": 583.1, "PBE0-D3(BJ)": 574.2, "r²SCAN-D4": 607.0, "ωB97M(2)": 627.8, "CCSD(T)": 606.7}, "agreement": "They agree on its sign, and span 54 kJ/mol, or 9% of ωB97M-V's.", "the_same_in_plane_waves": {"rev-vdW-DF2": 677.1, "r²SCAN+rVV10": 611.2, "optB88-vdW": 665.0, "RPBE": 627.8}, "spin–orbit_shift_within_those_kJ_per_mol (self-consistent two-component PBE0's)": -0.6, "PBE0-D3(BJ)_entropy_at_298_K_and_1_bar_J_per_mol_K": 119}, "ceiling_on_the_forward_rate_at_300_°C": {"log10_per_s_in_100_Pa_of_N2": {"ωB97M-V": -42.7, "PBE0-D3(BJ)": -41.9, "r²SCAN-D4": -44.9, "ωB97M(2)": -46.7, "CCSD(T)": -44.9}, "in_ωB97M-V": {"at_high_pressure": {"log10_per_s": -36.9, "Arrhenius_energy_kJ_per_mol": 583, "log10_of_the_prefactor_per_s": 16.2}, "log10_of_the_share_of_10_Pa_of_this_reactant_that_this_step_alone_would_split_at_equilibrium": -21.4}}}], "these_channels_together": {"conditions": "10 Pa of the vapour in 100 Pa of N2. In ωB97M-V at 300 °C the fastest is MoOBr → MoO + Br, which has only a ceiling. It's for single molecules, with no oligomer counted.", "fastest_of_them_at_300_°C": "the same in every method", "log10_of_the_ceiling_on_the_forward_rate_per_s": {"100 °C": {"ωB97M-V": -44.9, "PBE0-D3(BJ)": -45.3, "r²SCAN-D4": -46.0, "ωB97M(2)": -47.1, "CCSD(T)": -46.3}, "200 °C": {"ωB97M-V": -33.4, "PBE0-D3(BJ)": -33.7, "r²SCAN-D4": -34.3, "ωB97M(2)": -35.1, "CCSD(T)": -34.5}, "300 °C": {"ωB97M-V": -26.0, "PBE0-D3(BJ)": -26.2, "r²SCAN-D4": -26.7, "ωB97M(2)": -27.4, "CCSD(T)": -26.9}, "400 °C": {"ωB97M-V": -20.8, "PBE0-D3(BJ)": -20.9, "r²SCAN-D4": -21.3, "ωB97M(2)": -21.9, "CCSD(T)": -21.5}}, "spread_across_methods_in_powers_of_ten": {"100 °C": 2.1, "200 °C": 1.7, "300 °C": 1.4, "400 °C": 1.2}, "°C_at_which_the_ceiling_on_the_forward_rate_reaches_0.01_per_s": {"ωB97M-V": "over 800", "PBE0-D3(BJ)": "over 800", "r²SCAN-D4": "over 800", "ωB97M(2)": "over 800", "CCSD(T)": "over 800"}, "°C_at_which_MoOBr → MoO + Br_alone_would_split_1%_of_10_Pa_of_its_reactant_at_equilibrium": {"ωB97M-V": "over 800", "PBE0-D3(BJ)": "over 800", "r²SCAN-D4": "over 800", "ωB97M(2)": "over 800", "CCSD(T)": "over 800"}}, "species": [{"species": "MoOBr", "spin_in_ωB97M-V": "quartet", "spins_relaxed_in_DFT": ["doublet", "quartet"], "other_low_spins'_electronic_energies_over_it_kJ_per_mol": {"broken-symmetry doublet": {"ωB97M-V": 35.7, "PBE0-D3(BJ)": 47.4, "r²SCAN-D4": 44.1, "ωB97M(2)": 46.2}}, "in_PBE0-D3(BJ)": {"ligands": [{"ligand": "Br", "count": 1, "distances_Å": {"Mo–Br": [2.425]}, "summed_bond_order": 0.82, "intrinsic_charge_e": -0.45}, {"ligand": "O", "count": 1, "distances_Å": {"Mo–O": [1.661]}, "summed_bond_order": 2.1, "intrinsic_charge_e": -0.49}], "centre's_charge_e": {"intrinsic": 0.93, "Bader": 1.38}, "dipole_moment_D": 1.51, "highest_filled_level_eV": -6.38, "orbital_gap_eV": 3.29, "zero_point_energy_kJ_per_mol": 8.6, "entropy_at_298_K_J_per_mol_K": 313, "atoms_Å": "Mo 0.000 0.000 0.000; Br 2.290 0.196 0.773; O -1.030 -1.258 -0.340"}}, {"species": "MoO", "spin_in_ωB97M-V": "quintet", "spins_relaxed_in_DFT": ["singlet", "triplet", "quintet"], "other_low_spins'_electronic_energies_over_it_kJ_per_mol": {"broken-symmetry triplet": {"ωB97M-V": 26.1, "PBE0-D3(BJ)": 44.0, "r²SCAN-D4": 43.8, "ωB97M(2)": 20.6}, "broken-symmetry singlet": {"ωB97M-V": 52.5, "PBE0-D3(BJ)": 78.6, "r²SCAN-D4": 69.9, "ωB97M(2)": 52.6}}, "in_PBE0-D3(BJ)": {"ligands": [{"ligand": "O", "count": 1, "distances_Å": {"Mo–O": [1.682]}, "summed_bond_order": 2.11, "intrinsic_charge_e": -0.59}], "centre's_charge_e": {"intrinsic": 0.59, "Bader": 0.84}, "atoms_Å": "Mo 0.000 0.000 0.000; O -1.071 1.065 -0.740"}}, {"species": "Br", "spin_in_ωB97M-V": "doublet"}, {"species": "MoBr", "spin_in_ωB97M-V": "sextet", "spins_relaxed_in_DFT": ["doublet", "quartet", "sextet"], "in_PBE0-D3(BJ)": {"ligands": [{"ligand": "Br", "count": 1, "distances_Å": {"Mo–Br": [2.435]}, "summed_bond_order": 0.93, "intrinsic_charge_e": -0.45}], "centre's_charge_e": {"intrinsic": 0.45, "Bader": 0.58}, "atoms_Å": "Mo 0.000 0.000 0.000; Br -1.379 -0.002 -2.007"}}, {"species": "O", "spin_in_ωB97M-V": "triplet", "other_low_spins'_electronic_energies_over_it_kJ_per_mol": {"broken-symmetry singlet": {"ωB97M-V": 85.8, "PBE0-D3(BJ)": 72.3, "r²SCAN-D4": 61.5, "ωB97M(2)": 87.5}}}], "relaxed_again_in_plane_waves": {"method": "From the same search, relaxed in rev-vdW-DF2 with the spin held, and with vibrations by finite differences. Its entropy is harmonic, at 1 bar, with softer modes raised to 50 cm⁻¹.", "species": [{"species": "MoOBr", "in_rev-vdW-DF2": {"spin": "quartet", "entropy_at_298_K_J_per_mol_K": 314, "wavenumbers_cm⁻¹_(imaginary_as_negative)": "129 280 974"}, "other_low_spins'_electronic_energies_over_it_kJ_per_mol": {"doublet": {"rev-vdW-DF2": 39.9, "r²SCAN+rVV10": 42.8, "optB88-vdW": 38.6, "RPBE": 40.3}}}]}, "run_times": ["search over shapes, conformers and spins, with the learned potential OrbMol-v2, 3 runs (2 to 3 atoms): 13 to 16 s each on 4 vCPUs (AMD EPYC).", "rev-vdW-DF2 relaxations and vibrations in plane waves, in the DFT code (3 atoms): 1,202 s on 8 vCPUs (AMD EPYC).", "single points in four functionals in plane waves, in the DFT code, 7 runs (1 to 3 atoms): 57 to 257 s each on 8 vCPUs (AMD EPYC).", "PBE0-D3(BJ) relaxations and vibrations, in the DFT code, 5 runs (1 to 3 atoms): 6 to 644 s each on 4 vCPUs (AMD EPYC).", "single points in four functionals, with PBE0's charges and bond orders, in the DFT code, 9 runs (1 to 3 atoms): 4 to 211 s each on 4 vCPUs (AMD EPYC).", "survey of the ways to fall apart, with the learned potential OrbMol-v2 (3 atoms): 17 s on 4 vCPUs (AMD EPYC).", "PBE0 single points without and with spin–orbit coupling, in the DFT code, 5 runs (1 to 3 atoms): 3 to 33 s each on 4 vCPUs (AMD EPYC).", "CCSD(T) in a triple-zeta basis, and MP2 in a quadruple-zeta one, in the DFT code (3 atoms): 34 s on 8 vCPUs (AMD EPYC).", "CCSD(T) in a triple-zeta basis, and MP2 in a quadruple-zeta one, in the DFT code, 4 runs (1 to 2 atoms): 3 to 41 s each on 4 vCPUs (AMD EPYC)."]}